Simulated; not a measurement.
{"step": "CH2CCHC(CH)O* → CH2CCHCO* + CH*", "face": "RuAl(110)", "about": "Part of a network of reactions for the thermal atomic layer deposition of RuAl on itself. The slab was cut from the crystal at rev-vdW-DF2's lattice (a = 2.993 Å), and is 6.3 Å thick, with its lowest 50% of atoms held and Al and Ru outermost. In rev-vdW-DF2 its surface energy is 42% above that of the lowest face that was tried, (100), at chemical potentials midway between those of the film's equilibria with its two neighbouring solids. In rev-vdW-DF2's tests of this slab with Cl, CO and an adatom, a finer k-mesh than the energies' moved an energy of adsorption by up to 0.007 eV (0.4%), a wider cell (where the site was the same) by 0.01 eV (0.6%), and more held layers by 0.05 eV (2.7%), where the percentages are of those energies' mean size. The clean slab has no moment in rev-vdW-DF2, but r²SCAN+rVV10 has a magnetic state that is 1 meV an atom lower, which isn't used.", "method": "Plane-wave PAW DFT in our DFT code. rev-vdW-DF2 made the structures and vibrations, from starts that learned potentials proposed, and r²SCAN+rVV10, optB88-vdW and RPBE are single points on those structures. optB88-vdW is close kin to rev-vdW-DF2, so their agreement shows little, and RPBE has no dispersion, so it binds large fragments too weakly. A star marks what is adsorbed. Each fragment is alone in its cell on a clean face, where a film that grows is crowded and rough. Energies are electronic, with no zero-point energy unless they say so. The slab is Al32Ru32, with its lowest 32 atoms held, in a cell of 1.01 nm² by 22.5 Å, with a dipole correction. Its k-mesh is 2×2 shifted for structures and 3×3 for energies, which are extrapolated from a Gaussian smearing of 0.2 eV. Each energy had a search for lower electronic states. rev-vdW-DF2's also tested for a magnet, and the other methods have spin only where it found one. Wavenumbers are with the slab held still, so by the reduced mass the stretch of a bond to one of its atoms is too low, by up to about half where that atom is much the lighter. Reactants and products are each at their lowest found, and apart, from runs that aren't among those timed here. Atoms count as bonded within 1.22 times the sum of their covalent radii plus 0.1 Å, and hollows of different stacking aren't told apart.", "search": "The learned potential PET-MAD began 18 scans and 40 guesses with the bonds half made, and refined the lowest, which it also tried at 24 other places. Another learned potential climbed from 32 copies of the lowest tops. DFT tried 1 of the lowest paths, and a lower one may exist. Moves between sites and conformers are taken to be faster than the step. One calculator jumped between all these structures, which is the likely cause of any warning on its trajectory's energy.", "known_errors": ["Against 15 barriers of small molecules on Ru, Rh, Ir and NiAl, derived from measurements (three are those of functionals that match molecular beams, one of them RPBE), the mean absolute error was 0.41 eV (46% of the mean size) in rev-vdW-DF2, 0.50 (55%) in r²SCAN+rVV10, 0.35 (39%) in optB88-vdW and 0.16 (18%) in RPBE. On average rev-vdW-DF2 put the 7 from the gas 0.56 eV (77%) too low, the 5 splittings on the surface 0.29 eV (31%) too low and the 3 recombinations 0.28 eV (22%) too high. In rev-vdW-DF2, 29 differences between them of over 0.2 eV (0.87 on average) were 58% off, and 86% had the right sign. So rev-vdW-DF2 missed our pass mark (0.2 eV and 25%, with differences under 50% off and 85% right in sign). RPBE met it. Trends between faces are barely tested. No measured case had a halogen, a precursor or a large ligand, or was on Mo or a silicide.", "A random 162 steps were searched again on PET-MAD alone, about three times as hard and from another seed. In rev-vdW-DF2 its top was over 0.1 eV lower (about 14% of a typical barrier) in 24, and that much higher in 11. Only 10 of the lower ones were converged saddles that lead to the products, and those were at most 0.5 eV lower.", "As a test of the program alone, VASP made r²SCAN+rVV10 single points on the same structures for 1099 steps of smaller fragments without spin. Its barriers differed from our DFT code's by a mean 0.004 eV (0.6% of their mean size), and by at most 0.03."], "outcome": "The top is a saddle that was converged on DFT's forces, with a negative curvature along its mode. DFT relaxations from its two sides gave the structures before and after it. Those could stop at 0.05 eV/Å, so either may be a shelf and no true minimum.", "top_above_the_reactants_eV": {"rev-vdW-DF2": 0.49, "r²SCAN+rVV10": 0.4, "optB88-vdW": 0.56, "RPBE": 0.5, "range": "0.16 eV, 33% of their mean size (0.16 eV without RPBE)"}, "reaction_energy_eV": {"rev-vdW-DF2": -0.32, "r²SCAN+rVV10": -0.53, "optB88-vdW": -0.2, "RPBE": -0.36, "range": "0.33 eV, 94% of their mean size (0.33 eV without RPBE)", "signs": "agree"}, "rates": {"about": "By transition-state theory, at kT/h over the highest in free energy of the top and the two sides, with no tunnelling, diffusion or count of equivalent paths. Where two fragments meet, a constant is per site, and is to be multiplied by both coverages. The adsorbate's atoms vibrate harmonically on a rigid slab, with imaginary modes and those under 50 cm⁻¹ raised to that, which understates the entropy of what is loosely bound.", "°C": [200, 300, 400], "forward": {"rev-vdW-DF2_zero_point_change_to_the_top_eV": -0.08, "rev-vdW-DF2_prefactor_over_the_top_at_300_°C_per_s": "7.1e+12", "log10_rate_constant_per_s": {"rev-vdW-DF2": [8.3, 9.2, 9.8], "r²SCAN+rVV10": [9.3, 10.0, 10.5], "optB88-vdW": [7.6, 8.6, 9.3], "RPBE": [8.3, 9.1, 9.8], "range": [1.7, 1.4, 1.2], "range_without_RPBE": [1.7, 1.4, 1.2]}}, "backward": {"rev-vdW-DF2_zero_point_change_to_the_top_eV": 0.05, "rev-vdW-DF2_prefactor_over_the_top_at_300_°C_per_s": "2.3e+12", "log10_rate_constant_per_s": {"rev-vdW-DF2": [3.1, 4.7, 5.8], "r²SCAN+rVV10": [1.8, 3.7, 5.0], "optB88-vdW": [3.7, 5.2, 6.3], "RPBE": [2.6, 4.3, 5.5], "range": [1.9, 1.5, 1.3], "range_without_RPBE": [1.9, 1.5, 1.3]}}}, "in_rev-vdW-DF2": {"apart": {"CH2CCHC(CH)O*": "C to 2 Ru; C to 1 Al and 1 Ru (×2); O to 1 Al; C to 1 Ru (×2)", "CH2CCHCO*": "C to 1 Al and 1 Ru (×2); H to 1 Ru; C to 1 Ru; C to 1 Al and 2 Ru; O to 1 Al", "CH*": "C to 2 Al and 2 Ru"}, "along_the_path": {"before": {"eV_against_the_top_on_the_structures_mesh": -0.31, "parting_C1–C3_Å": 1.43, "bonded": "C to 1 Al and 2 Ru; C to 1 Al; O to 1 Al and 1 Ru; C to 1 Ru (×2); C to 2 Ru"}, "top": {"eV_against_the_top_on_the_structures_mesh": 0.0, "parting_C1–C3_Å": 1.99, "bonded": "C to 1 Al and 2 Ru; C to 2 Al and 1 Ru; O to 1 Al and 1 Ru; C to 1 Ru (×2); C to 2 Ru"}, "after": {"eV_against_the_top_on_the_structures_mesh": -0.55, "parting_C1–C3_Å": 3.04, "bonded": "C to 1 Al and 2 Ru; C to 2 Al and 1 Ru; O to 1 Al and 1 Ru; C to 1 Ru (×2); C to 2 Ru"}}, "at_the_top": {"bonds_to_the_slab_Å": {"C1–Ru(s)": [2.01, 2.06], "C1–Al(s)": [2.06], "C3–Al(s)": [2.07, 2.44], "C3–Ru(s)": [2.29], "O4–Al(s)": [1.87], "O4–Ru(s)": [2.32], "C5–Ru(s)": [2.28], "C7–Ru(s)": [2.08, 2.17], "C8–Ru(s)": [2.24]}, "own_bonds_Å": {"C3–O4": 1.38, "C3–C5": 1.42, "C5–C7": 1.42, "C7–C8": 1.42}, "bader_charge_e": -2.21, "bader_charges_e": {"C1": -0.69, "C3": 0.04, "O4": -1.22, "C5": -0.05, "C7": -0.34, "C8": -0.16}, "work_function_eV": {"clean": 4.91, "with_it": 4.5}, "d_band_centre_of_the_bonded_atoms_when_clean_eV": -0.83, "largest_move_of_a_slab_atom_Å": 0.25, "wavenumbers_cm-1": "194i 151 201 234 278 331 355 392 421 458 480 530 550 592 678 691 813 879 910 956 970 1020 1148 1306 1398 1457 2945 2981 3026 3038", "structure_Å": "C1 0.00 0.00 1.22; H2 0.11 -0.10 2.31; C3 -0.71 1.84 1.45; O4 0.58 2.32 1.57; C5 -1.81 2.24 2.26; H6 -1.70 2.78 3.20; C7 -3.09 1.94 1.71; C8 -4.37 1.55 2.18; H9 -5.22 2.24 2.23; H10 -4.39 0.81 2.99; Al(s) -1.30 0.73 -0.20; Ru(s) 1.53 0.80 0.11; Ru(s) -0.29 -1.61 0.05; Al(s) 0.55 3.36 0.01; Ru(s) -2.11 3.14 0.18; Ru(s) -3.81 0.78 0.15"}}, "run_times": ["a search for a fragment's poses with the learned potential PET-MAD (74 atoms): 828 s on 16 vCPUs (Intel Xeon).", "a search for a step's saddles with the learned potential PET-MAD (74 atoms): 790 s on 16 vCPUs (AMD EPYC).", "rev-vdW-DF2 search for a saddle and its ends in our DFT code, with the learned potential PET-MAD choosing the steps (74 atoms): 315 s on 16 vCPUs (Intel Xeon).", "rev-vdW-DF2 relaxation of a slab in our DFT code (64 atoms): 22 s on 16 vCPUs (AMD EPYC).", "rev-vdW-DF2 single point on a slab in our DFT code, with a search for lower electronic states, 3 runs (64 to 74 atoms): 40 to 566 s each on 16 vCPUs (Intel Xeon).", "r²SCAN+rVV10 single point on a slab in our DFT code, with a search for lower electronic states, 2 runs (64 to 74 atoms): 60 to 132 s each on 16 vCPUs (AMD EPYC).", "optB88-vdW single point on a slab in our DFT code, with a search for lower electronic states, 2 runs (64 to 74 atoms): 29 to 61 s each on 16 vCPUs (AMD EPYC, Intel Xeon).", "RPBE single point on a slab in our DFT code, with a search for lower electronic states, 2 runs (64 to 74 atoms): 22 to 33 s each on 16 vCPUs (AMD EPYC, Intel Xeon).", "searches for saddles and their ends with a learned potential, and not DFT (74 atoms): 18 s on one shared H100.", "rev-vdW-DF2 force constants of an adsorbate by finite differences in our DFT code, 2 runs (74 atoms): 233 to 307 s each on 16 vCPUs (AMD EPYC)."]}